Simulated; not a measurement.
{"formula": "HfTaVO6", "space_group": "P4_2nm", "property": "dielectric response", "method": {"name": "r²SCAN+U (U = 1 eV on V) finite displacements for the vibrations and the Born charges, by forces and Berry phases, and HSE06 perturbation theory for the electronic permittivity, at 0 K, in its magnetic order and averaged over that order's domains", "program": "dft", "known_error": "In our tests of this method on magnetic insulators in which HSE06 gave a value, most of them with a U, the electronic permittivity was typically 5% from the measured one (12 crystals, whose mean errors reached 10%), and the static one typically 7% (15, many measured at room temperature, whose mean errors reached 21%)."}, "notes": ["Perturbation theory here doesn't take r²SCAN with spin, so the electronic permittivity is HSE06's, on the same structure.", "The indices and the reflectance, at normal incidence, hold well below the gap and above the vibrations, and the polarisability is by Clausius and Mossotti's relation. A single permittivity is a mean over directions, and the single index and the reflectance follow from the mean electronic permittivity. The principal indices are listed lowest first, and the birefringence is their spread.", "Tensors have x along a and y in the plane of a and b, and a Born tensor is that of the atom at its site's listed position, with a row for each direction of the field. An element's sites are numbered in the structure's order.", "The listed frequencies are harmonic, at Γ and transverse, with each degenerate set given once. Stability away from Γ wasn't calculated.", "The static permittivity is for a cell that keeps its shape, so it leaves out any part from a piezoelectric strain.", "The values leave out spin–orbit coupling.", "The remaining notes are on the crystal's structure and ground state.", "In our tests on oxides, the gap in r²SCAN with a U missed measured ones by 0.5 eV on average, and was about as often too wide as too narrow.", "r²SCAN+U can choose the wrong magnetic order, or give one to a crystal that really has none."], "structure": {"cell": {"a": 4.733, "c": 9.319}, "sites": [["Hf", "2a", 0, 0, 0], ["Ta", "2a", 0, 0, 0.3367], ["V", "2a", 0, 0, 0.6696], ["O", "4c", 0.1913, 0.1913, 0.499], ["O", "4c", 0.1979, 0.1979, 0.1763], ["O", "4c", 0.2028, 0.2028, 0.8332]], "relaxed_in": "r²SCAN+U (U = 1 eV on V)", "starting_structure": "a calculated one from the Alexandria database"}, "values": {"static_permittivity": 34.2, "electronic_permittivity": 4.67, "ionic_permittivity": 29.5, "refractive_index": 2.16, "principal_refractive_indices": [2.13, 2.13, 2.223], "birefringence": 0.093, "reflectance_below_the_gap": 0.135, "electronic_polarisability_Å3_per_formula_unit": 13.7, "static_permittivity_tensor": [[36.9, 0, 0], [0, 36.9, 0], [0, 0, 28.8]], "electronic_permittivity_tensor": [[4.54, 0, 0], [0, 4.54, 0], [0, 0, 4.94]], "born_charges_e": [{"site": "Hf", "mean": 5.73, "tensor": [[5.44, -0.6, 0], [-0.6, 5.44, 0], [0, 0, 6.31]]}, {"site": "Ta", "mean": 7.35, "tensor": [[7.09, -0.8, 0], [-0.8, 7.09, 0], [0, 0, 7.86]]}, {"site": "V", "mean": 3.92, "tensor": [[3.89, -0.87, 0], [-0.87, 3.89, 0], [0, 0, 3.99]]}, {"site": "O1", "mean": -2.79, "tensor": [[-2.59, -1.26, -0.58], [-1.26, -2.59, -0.58], [-0.26, -0.26, -3.19]]}, {"site": "O2", "mean": -2.85, "tensor": [[-2.61, -1.32, 0.36], [-1.32, -2.61, 0.36], [0.24, 0.24, -3.33]]}, {"site": "O3", "mean": -2.86, "tensor": [[-3.02, -1.73, 0.09], [-1.73, -3.02, 0.09], [0.09, 0.09, -2.56]]}], "infrared_active_frequencies_cm-1": [56, 129, 160, 173, 224, 239, 270, 274, 292, 303, 337, 361, 410, 437, 467, 505, 533, 535, 562, 631, 690, 809], "permittivity_that_each_adds": [0.52, 1.63, 9.67, 0.61, 0.46, 3.46, 5.57, 2.85, 0.04, 0.0, 0.01, 1.91, 0.15, 0.0, 1.44, 0.02, 0.0, 0.65, 0.49, 0.0, 0.01, 0.0], "other_optical_frequencies_cm-1": [121, 137, 209, 213, 227, 313, 337, 382, 417, 428, 558, 619, 656, 702, 838], "highest_polar_longitudinal_frequency_cm-1": 812}, "ground_state": {"method": "r²SCAN+U", "program": "dft", "energy_above_hull_meV_per_atom": 25, "magnetic_order": "antiferromagnetic"}, "notes_on_the_results": {"notes": ["Of the 29.5 that the ions add to the mean permittivity, 9.67 comes from the vibration at 160 cm⁻¹ (kinetic energy 75% O and 23% Ta), 5.57 from that at 270 cm⁻¹ (57% O and 31% Ta) and 3.46 from that at 239 cm⁻¹ (72% O, 12% Ta and 10% V). The lowest vibration that adds 0.1 or more is at 56 cm⁻¹ (52% Hf and 44% Ta), and adds 0.52. The polar vibrations' mean frequency, weighted by what each adds and taken over inverse squares, is 184 cm⁻¹.", "The lowest optical vibration's kinetic energy is 52% Hf and 44% Ta, and the highest one's 99% O.", "For comparison, the crystal was relaxed again and calculated wholly in PBEsol, with a U of 2.4 eV on V. Its volume there is 0.6% smaller. Its gap on the k-mesh is then 1.48 eV. That gives a mean electronic permittivity of 5.73 and a static one of 34.7, with the lowest vibration at 54 cm⁻¹. That relaxation, and any run in PBEsol with phonons or Berry phases, count in this record's times, but not in its values."]}, "run_times": {"this_property": ["r²SCAN+U finite-difference Γ-point phonons with their ground state (36 atoms, 32 k-points, spin-polarised): 18 min on 16 vCPUs (AMD EPYC).", "r²SCAN+U single point with Berry-phase polarisation, 55 runs (36 atoms, 72 k-points, spin-polarised): 53 s to 3.9 min each on 16 vCPUs, summing to 2.0 h.", "HSE06 single point (36 atoms, 12 k-points, spin-polarised): 7.3 min on 16 vCPUs (AMD EPYC).", "HSE06 DFPT permittivity and Born charges with their ground state (36 atoms, 12 k-points, further k-points of its own for the field's response, spin-polarised): 18 min on 32 vCPUs (Intel Xeon).", "PBEsol+U single point, 2 runs (36 atoms, 24 k-points, spin-polarised): 40 to 53 s each on 4 vCPUs (AMD EPYC).", "PBEsol+U single point (36 atoms, 90 k-points, spin-polarised): 50 s on 16 vCPUs (AMD EPYC).", "PBEsol+U search for the lowest filling of the orbitals (36 atoms, 12 k-points, spin-polarised, light settings): 2.2 min on 16 vCPUs (AMD EPYC).", "PBEsol+U relaxation (36 atoms, 24 k-points, spin-polarised, 6 steps): 38 s on 16 vCPUs (AMD EPYC).", "PBEsol+U single point with band energies, 2 runs (36 atoms, 90 k-points, spin-polarised): 47 s (bands at 5 k-points) and 2.1 min (bands at 67 k-points) on 16 vCPUs (AMD EPYC).", "PBEsol+U DFPT Γ-point phonons, permittivity and Born charges with their ground state (36 atoms, 60 k-points, further k-points of its own for the field's response, spin-polarised): 24 min on 16 vCPUs (AMD EPYC).", "Together these used 56 vCPU-hours."]}}